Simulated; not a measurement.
{"material": "amorphous SiO₂/largely crystalline HfO₂ with an oxide layer of 50% Lu and 50% Mo", "family": "dipole layers between amorphous silica and largely crystalline hafnia", "design": {"dopant": "Lu", "codopant": "Mo", "share": 50}, "added_cations_1e14_per_cm2": {"Lu": 3.63, "Mo": 3.63}, "method": "Learned potentials made this structure. NEP89 quenched the two films, and PET-MAD relaxed them, and then, with every mass set to 25 u, melted the middle of the stack at 5000 K, held it at 3200 K for 4.5 ps, cooled it to 1400 K in 9 ps and then to 100 K, and relaxed it. r²SCAN at 500 eV (PAW, Γ point, dipole correction) then relaxed it for up to 12 steps, towards 0.12 eV/Å. Atoms tagged 0 stayed where the potentials put them, and those tagged 2 moved as one body. The undoped stacks' and crystalline oxides' values were calculated beforehand in the DFT code, with the same PAW files. A threshold shift is the vacuum step of a blank, which is the same stack with a layer of HfO₂, less this stack's.", "check_against_measurements": "This method missed its check: for six elements, differences between mean shifts were 0.32 V off, where 0.25 was allowed and predicting no change gives 0.44. That supports a large change's direction, and not its size. The other quantities are unchecked. No measured shift was compared for Lu. No measured shift was compared for Mo.", "limits": "There is no silicon channel, gate metal or fixed charge, and the layer was put at the interface by hand. The potentials have no explicit long-range electrostatics. PET-MAD's energies favour large dipoles more than r²SCAN's do, so it probably exaggerates differences between layers. The slab's free faces can set its gap. The melt's height is fixed by an assumed volume for each oxide, which the added thickness mostly repeats.", "note": "This is one small glass. Its step scatters from glass to glass by 0.6 to 1.2 V, depending on the layer, so only the mean of many is a prediction. A state's shares are as the DFT code divides it among the atoms, and another division would give other shares.", "zero_of_the_shifts": "The blank only adds HfO₂ to HfO₂, which should shift nothing, yet its vacuum step lies 0.26 ± 0.05 V from that of the stack with no layer, for an unknown cause. So the zero of these shifts is unsure by about that much, and those from the blank were mostly more negative than the measured ones. This layer's mean shift is negative from the blank and positive from the stack with no layer, so the calculation doesn't show which way it moves a threshold.", "threshold_shift_of_all_cells_V": {"mean": -0.122, "standard_error": 0.081, "cells": 127, "mean_from_the_stack_with_no_layer": 0.147}, "r2SCAN": {"vacuum_step_hafnia_less_silica_eV": -2.15, "slab_gap_eV": 1.727, "highest_filled_state_shares": {"O": 0.92, "Si": 0.04, "Hf": 0.0, "Lu": 0.04, "Mo": 0.0}, "lowest_empty_state_shares": {"O": 0.36, "Si": 0.0, "Hf": 0.04, "Lu": 0.0, "Mo": 0.6}, "threshold_shift_V": 0.46, "largest_force_left_eV_per_angstrom": 0.08, "dopants": {"Lu": {"effective_coordination_number": 4.83, "oxygen_bond_angstrom": 2.17, "share_of_its_oxygens_on_Si": 0.53, "share_of_its_oxygens_on_Hf": 0.12}, "Mo": {"effective_coordination_number": 4.09, "oxygen_bond_angstrom": 1.783, "share_of_its_oxygens_on_Si": 0.0, "share_of_its_oxygens_on_Hf": 0.59}}, "Si_O_Si_bridges": 45, "oxygens_on_one_Si": 7, "O_O_bonds": 0}, "structure_from_the_learned_potentials": {"cell_angstrom": [10.5, 10.5, 30.0], "elements": "O O O O O O O O O Si O O Si Si O Si Si Si O O O O O O O Si O O O O O Si O O O O O O O O O O Si Si Si O Si O O O Si O O O Si Si O O Si Si Si O Si O Si Si O O Si O Si Si O Hf O O O O O O O Hf Hf O O O Hf Hf O Hf O O O Hf Hf O Hf O O O Hf O O O O O O Hf O O O O Hf O O Hf O Hf Hf O O O O Hf O Hf O O O O O Hf O Hf Hf O Hf Hf O Hf O Hf O O Lu O O O O O O Mo O O O Mo Lu O O O O O Lu O Mo Mo O O O Lu", "tags": "10010001001010111010110111011000110111100011001000000010111011111011000022212112122111212112221111111212121121222111112212211211122222122122212211111111111111111111111111", "positions_angstrom": [[2.918, 2.344, 10.17], [7.977, 2.748, 6.918], [0.426, 9.484, 7.5], [1.908, 7.97, 10.663], [2.584, 2.646, 5.79], [4.185, 0.449, 6.251], [9.515, 9.741, 5.313], [1.639, 5.575, 9.959], [2.039, 4.202, 7.817], [7.746, 1.691, 8.113], [0.888, 9.969, 11.975], [6.371, 1.012, 7.656], [2.122, 1.141, 9.537], [0.568, 9.525, 5.874], [6.704, 2.095, 14.29], [5.272, 4.981, 9.803], [1.556, 6.545, 11.26], [9.56, 9.828, 8.288], [7.145, 10.118, 10.046], [1.297, 8.131, 5.376], [8.586, 5.949, 10.233], [5.142, 0.795, 10.1], [8.597, 4.931, 5.676], [1.736, 3.917, 15.374], [7.495, 2.221, 9.616], [3.593, 2.896, 11.524], [0.085, 3.268, 6.288], [7.842, 6.299, 12.631], [5.763, 5.99, 11.035], [8.351, 9.051, 7.532], [9.152, 0.88, 8.118], [5.559, 10.349, 6.909], [4.336, 1.937, 12.605], [0.016, 6.385, 11.891], [2.138, 6.81, 7.552], [2.747, 10.252, 10.114], [9.797, 9.508, 9.859], [6.737, 1.764, 12.012], [2.376, 3.478, 12.375], [9.245, 4.48, 8.26], [2.243, 1.184, 7.943], [7.773, 6.522, 7.627], [9.063, 5.662, 11.746], [4.951, 8.931, 12.329], [9.147, 3.828, 6.752], [1.614, 5.299, 5.494], [5.566, 1.204, 13.399], [8.038, 7.598, 5.291], [1.598, 0.23, 5.541], [6.657, 4.666, 8.887], [1.607, 3.85, 6.298], [4.051, 5.562, 8.81], [10.165, 6.702, 6.656], [6.602, 9.758, 5.77], [6.698, 1.154, 10.543], [1.216, 6.734, 6.217], [0.588, 1.231, 10.04], [5.542, 7.594, 13.116], [5.564, 9.755, 9.664], [2.69, 1.112, 6.373], [6.214, 6.153, 12.572], [2.398, 6.15, 12.547], [10.285, 0.14, 10.955], [5.089, 8.641, 10.731], [2.258, 9.365, 11.372], [8.066, 5.465, 8.808], [4.76, 3.792, 10.77], [9.17, 0.819, 11.84], [8.619, 6.443, 6.255], [5.19, 9.317, 8.141], [2.451, 5.576, 8.565], [8.099, 9.102, 5.92], [5.548, 3.997, 22.892], [4.078, 7.498, 24.279], [2.782, 2.25, 24.654], [9.486, 9.359, 21.25], [5.224, 9.247, 24.705], [4.151, 7.095, 18.462], [9.921, 4.325, 19.844], [8.077, 3.999, 22.702], [7.972, 9.54, 16.539], [6.664, 5.747, 23.183], [1.414, 2.25, 23.179], [1.655, 2.362, 21.037], [7.228, 5.776, 20.772], [2.234, 1.218, 16.048], [1.415, 9.249, 23.177], [0.678, 5.8, 19.061], [10.476, 2.247, 24.706], [2.982, 0.465, 20.484], [8.746, 9.549, 19.02], [2.783, 9.252, 24.652], [2.781, 5.753, 24.653], [4.078, 0.497, 24.282], [8.143, 3.801, 20.543], [5.316, 2.15, 17.032], [5.432, 2.219, 19.151], [5.408, 9.354, 17.073], [9.604, 5.672, 17.56], [3.368, 9.192, 12.553], [3.141, 4.084, 20.573], [2.828, 7.499, 22.695], [9.255, 1.945, 20.226], [5.223, 5.746, 24.705], [6.853, 9.227, 21.082], [8.032, 5.75, 24.658], [7.88, 7.029, 15.658], [5.728, 5.602, 18.958], [0.298, 4.0, 22.893], [4.109, 9.306, 20.503], [0.299, 7.5, 22.892], [10.476, 9.249, 24.705], [9.329, 7.499, 24.285], [1.688, 9.238, 21.135], [6.954, 3.863, 18.952], [8.105, 7.708, 20.587], [4.155, 2.223, 20.765], [8.058, 0.334, 20.615], [4.077, 3.996, 24.283], [8.078, 0.499, 22.7], [9.859, 7.187, 19.799], [8.034, 2.251, 24.66], [8.079, 7.498, 22.7], [0.494, 2.474, 19.394], [1.745, 5.765, 20.944], [6.665, 2.249, 23.185], [5.813, 5.456, 16.889], [10.321, 5.85, 14.81], [2.618, 9.262, 17.029], [2.828, 0.499, 22.696], [5.55, 0.499, 22.893], [9.33, 0.497, 24.283], [0.299, 0.499, 22.889], [1.413, 5.75, 23.179], [3.22, 7.58, 20.61], [5.224, 2.248, 24.709], [6.666, 9.248, 23.182], [4.115, 0.503, 16.61], [5.552, 7.498, 22.892], [9.328, 3.998, 24.286], [8.033, 9.251, 24.658], [0.259, 9.141, 19.728], [2.825, 3.999, 22.698], [10.475, 5.749, 24.707], [8.558, 2.323, 13.069], [4.703, 0.713, 14.79], [0.062, 2.539, 17.341], [9.388, 4.182, 12.348], [5.84, 5.267, 13.922], [1.128, 0.467, 19.276], [5.844, 10.138, 12.872], [0.962, 2.416, 15.801], [10.339, 2.131, 14.472], [4.46, 4.027, 18.972], [3.878, 0.883, 18.676], [8.993, 5.677, 15.906], [6.094, 3.594, 15.66], [6.742, 0.494, 18.877], [4.398, 5.865, 20.655], [6.852, 2.159, 20.988], [1.585, 6.32, 17.155], [3.688, 7.206, 15.656], [1.128, 4.713, 13.341], [1.75, 7.734, 19.136], [2.899, 7.526, 17.198], [7.04, 9.371, 17.919], [6.961, 7.623, 18.722], [1.818, 4.034, 18.994], [8.191, 4.107, 15.565], [5.748, 6.919, 15.351]]}, "structure_after_r2SCAN": {"cell_angstrom": [10.5, 10.5, 30.0], "elements": "O O O O O O O O O Si O O Si Si O Si Si Si O O O O O O O Si O O O O O Si O O O O O O O O O O Si Si Si O Si O O O Si O O O Si Si O O Si Si Si O Si O Si Si O O Si O Si Si O Hf O O O O O O O Hf Hf O O O Hf Hf O Hf O O O Hf Hf O Hf O O O Hf O O O O O O Hf O O O O Hf O O Hf O Hf Hf O O O O Hf O Hf O O O O O Hf O Hf Hf O Hf Hf O Hf O Hf O O Lu O O O O O O Mo O O O Mo Lu O O O O O Lu O Mo Mo O O O Lu", "tags": "10010001001010111010110111011000110111100011001000000010111011111011000022212112122111212112221111111212121121222111112212211211122222122122212211111111111111111111111111", "positions_angstrom": [[2.853, 2.488, 10.121], [7.977, 2.748, 6.918], [0.426, 9.484, 7.5], [1.844, 8.103, 10.616], [2.584, 2.646, 5.79], [4.185, 0.449, 6.251], [9.515, 9.741, 5.313], [1.628, 5.652, 9.952], [2.039, 4.202, 7.817], [7.746, 1.691, 8.113], [0.818, 10.069, 11.988], [6.371, 1.012, 7.656], [2.089, 1.237, 9.53], [0.568, 9.525, 5.874], [6.59, 2.254, 14.245], [5.274, 5.002, 9.784], [1.504, 6.675, 11.206], [9.56, 9.828, 8.288], [7.108, 10.135, 10.078], [1.297, 8.131, 5.376], [8.539, 6.019, 10.213], [5.115, 0.851, 10.039], [8.597, 4.931, 5.676], [1.563, 4.135, 15.305], [7.49, 2.236, 9.61], [3.551, 2.987, 11.484], [0.085, 3.268, 6.288], [7.78, 6.378, 12.612], [5.726, 6.056, 10.991], [8.351, 9.051, 7.532], [9.152, 0.88, 8.118], [5.559, 10.349, 6.909], [4.234, 1.962, 12.533], [-0.046, 6.524, 11.825], [2.138, 6.81, 7.552], [2.722, 10.392, 10.185], [9.777, 9.556, 9.873], [6.649, 1.804, 11.988], [2.382, 3.626, 12.364], [9.245, 4.48, 8.26], [2.243, 1.184, 7.943], [7.773, 6.522, 7.627], [9.014, 5.781, 11.722], [4.867, 9.037, 12.306], [9.147, 3.828, 6.752], [1.614, 5.299, 5.494], [5.481, 1.313, 13.357], [8.038, 7.598, 5.291], [1.598, 0.23, 5.541], [6.657, 4.666, 8.887], [1.607, 3.85, 6.298], [4.051, 5.562, 8.81], [10.165, 6.702, 6.656], [6.602, 9.758, 5.77], [6.663, 1.185, 10.52], [1.216, 6.734, 6.217], [0.55, 1.31, 10.018], [5.492, 7.698, 13.049], [5.534, 9.799, 9.651], [2.69, 1.112, 6.373], [6.151, 6.257, 12.523], [2.322, 6.309, 12.516], [10.238, 0.23, 10.938], [4.997, 8.723, 10.721], [2.188, 9.469, 11.386], [8.066, 5.465, 8.808], [4.781, 3.826, 10.774], [9.116, 0.949, 11.789], [8.619, 6.443, 6.255], [5.19, 9.317, 8.141], [2.451, 5.576, 8.565], [8.099, 9.102, 5.92], [5.319, 4.358, 22.745], [3.849, 7.858, 24.132], [2.554, 2.611, 24.508], [9.268, 9.71, 21.086], [4.996, 9.608, 24.558], [3.947, 7.385, 18.327], [9.713, 4.68, 19.734], [7.849, 4.36, 22.555], [7.754, 9.84, 16.362], [6.436, 6.108, 23.036], [1.185, 2.611, 23.033], [1.427, 2.716, 20.906], [7.008, 6.122, 20.635], [2.059, 1.458, 15.958], [1.186, 9.61, 23.03], [0.46, 6.149, 18.909], [10.247, 2.608, 24.559], [2.758, 0.808, 20.351], [8.555, 9.926, 18.852], [2.554, 9.613, 24.505], [2.553, 6.114, 24.506], [3.849, 0.858, 24.135], [7.929, 4.144, 20.402], [5.08, 2.468, 16.922], [5.213, 2.556, 19.023], [5.212, 9.666, 17.026], [9.424, 5.929, 17.42], [3.288, 9.26, 12.57], [2.921, 4.432, 20.432], [2.599, 7.86, 22.548], [9.024, 2.307, 20.083], [4.994, 6.107, 24.558], [6.648, 9.579, 20.931], [7.804, 6.111, 24.512], [7.75, 7.274, 15.491], [5.527, 5.922, 18.829], [0.069, 4.361, 22.746], [3.884, 9.644, 20.395], [0.07, 7.86, 22.745], [10.248, 9.61, 24.558], [9.1, 7.86, 24.138], [1.455, 9.586, 20.991], [6.752, 4.188, 18.816], [7.901, 8.054, 20.444], [3.927, 2.574, 20.639], [7.839, 0.693, 20.46], [3.848, 4.357, 24.136], [7.849, 0.86, 22.553], [9.641, 7.553, 19.615], [7.805, 2.612, 24.513], [7.851, 7.859, 22.554], [0.265, 2.831, 19.269], [1.518, 6.124, 20.805], [6.436, 2.61, 23.038], [5.661, 5.716, 16.785], [10.197, 6.06, 14.672], [2.431, 9.56, 16.896], [2.599, 0.86, 22.549], [5.321, 0.86, 22.746], [9.102, 0.858, 24.136], [0.07, 0.86, 22.742], [1.184, 6.111, 23.032], [3.0, 7.917, 20.468], [4.996, 2.609, 24.562], [6.437, 9.609, 23.035], [3.927, 0.772, 16.529], [5.323, 7.859, 22.745], [9.099, 4.359, 24.139], [7.805, 9.612, 24.511], [0.057, 9.493, 19.565], [2.596, 4.36, 22.551], [10.246, 6.11, 24.56], [8.459, 2.452, 13.008], [4.596, 0.87, 14.745], [-0.163, 2.791, 17.227], [9.36, 4.303, 12.312], [5.722, 5.406, 13.872], [0.924, 0.828, 19.141], [5.757, 10.217, 12.906], [0.78, 2.635, 15.718], [10.205, 2.262, 14.379], [4.249, 4.364, 18.85], [3.69, 1.19, 18.58], [8.855, 5.916, 15.75], [5.98, 3.834, 15.536], [6.547, 0.842, 18.727], [4.175, 6.203, 20.542], [6.626, 2.507, 20.854], [1.363, 6.665, 17.012], [3.547, 7.473, 15.546], [1.042, 4.845, 13.249], [1.551, 8.079, 18.987], [2.709, 7.829, 17.052], [6.87, 9.696, 17.78], [6.782, 7.952, 18.583], [1.599, 4.376, 18.849], [8.08, 4.328, 15.435], [5.618, 7.163, 15.264]]}, "run_times": ["melt and quench of 2 cells with the learned potential PET-MAD, 64 runs (170 atoms): 2,502 to 6,261 s each on 4 vCPUs (AMD EPYC, Intel Xeon).", "r²SCAN relaxation, 128 runs (170 atoms): 121 to 1,230 s each on 16 vCPUs (AMD EPYC, Intel Xeon).", "HSE06 single point, 4 runs (170 atoms): 420 to 879 s each on 16 vCPUs (AMD EPYC)."]}